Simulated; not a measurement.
{"defect": "a dangling bond on Si, backed by two Si and one O", "passivant": "Sb in place of the Si", "place": "0.6 Å into the Si from interface 2, the lower (001) face of Si under HfO₂", "stack": "HfO₂ on Si(001)", "series": ["one dangling bond's passivants (at H122, a dangling bond on Si, backed by two Si and one O) in a stack of HfO₂ on Si(001), by the passivant", "Sb in place of the Si on the dangling bonds in a stack of HfO₂ on Si(001)"], "model": "The clean cell has 237 atoms and is 10.9 × 10.9 Å in the plane. It repeats 17 Å of Si and 14 Å of amorphous HfO₂, with no vacuum. The cell is a periodic stack of 17 Å of Si(001), at its own r²SCAN lattice in the plane, and 14 Å of amorphous HfO₂, of about 10.0 g/cm³. The channel's two faces have 24 Si–O and 4 Si–H bonds, and 2 Si–Si between their own atoms. The film has just enough oxygen to close every shell. The learned potentials NEP89 and PET-MAD melted the film and cooled it over about 160 ps, with restraints that kept the faces' chosen bonds, the layers and a small dipole, and kept it from crystallising. It was chosen from several such quenches for a clean gap and a weak field in the channel, in r²SCAN. r²SCAN made and undid 24 defects in it, to let it settle, and relaxed its atoms and its period. A real interface has many local structures, and this is only one model.", "method": "Plane-wave PAW DFT in our DFT code, with waves that fade out about a cutoff of 510 eV and end at 561, the one k-point (¼, ¼, ¼) and 0.01 eV of Gaussian smearing. The meta-GGA r²SCAN and the screened hybrid HSE06 each relaxed all the atoms, at a fixed lattice. The learned potential PET-MAD, which knows no charge, relaxed 11 starts of the bare defect and 15 with the passivant, and proposed their forms. Rough neutral single points, and then the relaxed states' orbitals, suggested which charges could be stable with the Fermi level between about -1.6 and 2.7 eV on HSE06's scale below. No charge past ±4 was tried, nor past ±2 in a cell that differs from the clean one only by an O atom or an added H. r²SCAN relaxed the likeliest forms, and any that were built by rule, with the charge +1, 0 or −1 when bare and +2, +1, 0, −1 or −2 with the passivant. HSE06 relaxed the lowest of them, and further starts. Each charge's lowest state was then solved again with a free spin and a search for lower electronic states. A charge counts only if it stays at the defect, and its periodic images are removed by this study's own solution of Komsa and Pasquarello's model for layered dielectrics. The single points are only of the charges that HSE06 holds. So small a cell can't show a shallow level. A layer's band edges are calculated apart, in the same functional on a k-mesh, and lined up by the potential at its inner atoms. They are the bulk material's, and lack a thin layer's confinement, though a monolayer's are those of the lone sheet. A crystal's have r²SCAN's shift from spin–orbit coupling, which nothing else has, and a glass's lie in the tails of its bands. No energy has vibrations or temperature.", "known_errors": "Against 10 measured activation energies of H₂'s reaction with dangling bonds and of the H's loss, with zero-point terms, HSE06 was 0.35 eV off on average (16% of their size). That missed our marks, but beat predicting no change between like cases. The others' mean misses were: HISS 0.36 eV (17%), r²SCAN 0.39 eV (18%). At the Si and Ge of a channel, its barriers counted from H₂ in the gas were on average 0.33 eV too low (21%), and its energies to free an H atom 0.48 eV too high (18%). Some of the measured barriers count from H₂ dissolved in the oxide, which could move that first error by 0.1 eV (6%) either way. Those are all in Si, SiGe, SiC or SiO₂, and no other material's, passivant's or step's energy was checked. r²SCAN's anharmonic X–H stretches were on average 2.6% from 12 measured ones, some of them on free surfaces. That failed our check, as it did no better between like cases than predicting no change. Against 10 measured levels of dangling bonds at Si and SiC under SiO₂, HSE06 was 0.58 eV off on average (28% of the gap). That failed our check, as it did no better between like cases than predicting no change. On Si its +1/0 levels were on average 0.31 eV too low (28%), and its 0/−1 levels 0.13 eV too high (12%). On SiC those of a C adatom over a second-layer C, which may not be the measured centre, were 2.01 eV too high (62%). Against 46 measured levels of main-group defects in bulk crystals, placed in the middle of such stacks' channels, HSE06 gave a value for 43, and was 0.13 eV off on average (7% of the gap). That missed our marks, but beat predicting no change between like cases. Against 24 measured levels of transition metals placed likewise, HSE06 was 0.18 eV off on average (13% of the gap). That passed our check. Against 9 measured levels in insulators, which are less surely assigned, HSE06 gave a value for 7, and was 0.54 eV off on average (8% of the insulator's calculated gap), mostly too low. That missed our marks, but beat predicting no change between like cases. Against 36 measured valence offsets at insulators, HSE06 was 0.73 eV off on average (36% of their size), mostly too low. That missed our marks, but beat predicting no change between like cases. HSE06's isotropic hyperfine couplings were a median of 22% from 9 measured ones. That missed our marks, but beat predicting no change between like cases. This stack's HSE06 barrier for holes from Si into amorphous HfO₂, as a mean over its interfaces, is 0.20 eV (8%) under the median of 6 laboratories' measurements, which span 0.6 eV. This stack's HSE06 barrier for electrons from the valence edge of Si into amorphous HfO₂, as a mean over its interfaces, is 0.07 eV (2%) under one laboratory's measurement. A 4×4 k-mesh moved r²SCAN's formation energies of seven defects by up to 0.03 eV (about 1%) in a stack on Si that is 12 Å wide, and a Si vacancy's by 0.18 eV (about 5%) in one of 11 Å. The search for forms had one round unless the method says two, and it can miss a lower one, above all in a glass. After one round, a harder search put some charge over 0.1 eV lower in r²SCAN in 18 of 70 random defects, by 0.55 eV on average (19% of those formation energies) and up to 1.3. After two, a third round did so in 8 of 50 others, by 0.47 eV on average (23% of those formation energies) and up to 1.0. A state with fewer than two unpaired electrons had our DFT code's light search for lower electronic states, and its standard one lowered none of 180 such states. In 139 defects, VASP's r²SCAN levels on the same structures differed by 0.02 eV on average (0.8% of the first layer's HSE06 gap). In 73 cases drawn at random, a wider search from another seed found a passivated form over 0.1 eV lower in r²SCAN for 21, by up to 3.44 eV (74% of its binding energy). In 69 cases, VASP's r²SCAN binding energy on the same structures differed by 0.03 eV on average (0.5%).", "notes": ["With the passivant: At a level outside the gap of Si, one of the two charges would in time give its carrier to those bands. It stays at the defect here, since this thin cell's gap is wider or its own atoms hold it."], "conventions": "Edges, levels and orbitals count from each functional's own valence edge of Si, where that layer comes nearest to the bare defect. A built-in field makes that edge vary with depth, which moves any energy that changes the charge. A binding energy is what it takes to remove the passivant, and a reaction energy is negative where passivation gives energy off. A solid element has its r²SCAN structure, a dense k-mesh, and no spin unless it's Cr, Mn, Fe, Co or Ni. An energy at an edge or at mid-gap has the Fermi level there in Si, and each defect in its lowest held charge. Atoms keep their numbers in the clean stack, added ones follow those, and z runs across the layers. Each near atom is at its periodic image nearest the defect, so a bond may cross the cell's edge. An IAO charge is an atom's charge in our DFT code's intrinsic atomic orbitals.", "band_edges_eV": {"HSE06": {"Si": {"valence": 0.0, "conduction": 1.13}, "amorphous HfO₂": {"valence": -2.86, "conduction": 2.69}}, "HISS": {"Si": {"valence": 0.0, "conduction": 1.41}, "amorphous HfO₂": {"valence": -3.22, "conduction": 3.13}}, "TASK": {"Si": {"valence": 0.0, "conduction": 1.0}, "amorphous HfO₂": {"valence": -2.6, "conduction": 2.71}}, "r²SCAN": {"Si": {"valence": 0.0, "conduction": 0.76}, "amorphous HfO₂": {"valence": -2.34, "conduction": 2.11}}, "G₀W₀ from HSE06, in the bulk crystal, on HSE06's scale, with no like correction to the defect's levels": {"known_error": "G₀W₀'s edges aren't shown to be better than the hybrids'. It has no vertex terms or vibrations, its gap of Si is 1.41 eV, or 26% over the 1.12 measured at room temperature, and a start from r²SCAN made seven crystals' gaps 6 to 15% narrower.", "Si": {"valence": -0.55, "conduction": 0.86}}}, "reaction_energy_at_mid-gap_eV": {"exchanging atoms with rhombohedral Sb and Si": {"HSE06": 0.12, "HISS": 0.12, "r²SCAN": 0.09}}, "effect on the gap of Si": {"bare, it has a deep level in the gap; with the passivant, it is neutral across the gap": ["HSE06", "HISS", "r²SCAN"], "bare, it has a deep level in the gap; with the passivant, it has a deep level in the gap": ["TASK"]}, "lowest_held_charges_as_the_Fermi_level_rises_through_that_gap": {"bare": {"HSE06": ["+1", "0", "−1"], "HISS": ["+1", "0", "−1"], "TASK": ["0", "−1"], "r²SCAN": ["+1", "0", "−1"]}, "passivated": {"HSE06": ["0"], "HISS": ["0"], "TASK": ["0", "−1", "−2"], "r²SCAN": ["0"]}}, "charge_transition_levels_eV": {"bare": {"+1/0": {"HSE06": 0.32, "HISS": 0.46, "TASK": -0.09, "r²SCAN": 0.01}, "0/−1": {"HSE06": 1.0, "HISS": 1.34, "TASK": 0.87, "r²SCAN": 0.75}}, "passivated": {"0/−1, which are never the lowest together in HSE06": {"HSE06": 1.26, "HISS": 1.6, "TASK": 0.86, "r²SCAN": 0.88}, "0/−2": {"HSE06": 1.18, "HISS": 1.5, "TASK": 0.92, "r²SCAN": 0.85}, "−1/−2, which are never the lowest together in HSE06": {"HSE06": 1.1, "HISS": 1.39, "TASK": 0.98, "r²SCAN": 0.83}}}, "agreement_of_the_functionals": {"all_give_the_reaction_with_the_elements_one_sign": true}, "bare_at_mid-gap_in_HSE06": [{"charge": "0", "net_spin_moment_mu_B": 1, "atoms": [{"atom": "Si4", "bonds_angstrom": {"O117": 1.636, "Si11": 2.323, "Si12": 2.33}, "bond_angles_degrees": [101.0, 104.2, 115.9], "iao_charge": 0.52, "iao_charge_in_the_clean_stack": 0.69}], "largest_move_of_a_host_atom_angstrom": {"within 5 Å": 0.06, "beyond": 0.01}, "hirshfeld_spins": {"Si4": 0.55}, "hyperfine_couplings_MHz": [{"atom": "Si4", "isotope": "Si-29", "isotropic": -408.9, "principal_values": [-537.4, -345.9, -343.3]}, {"atom": "Si12", "isotope": "Si-29", "isotropic": -38.5, "principal_values": [-53.7, -31.8, -29.9]}, {"atom": "Si11", "isotope": "Si-29", "isotropic": -38.4, "principal_values": [-53.7, -31.7, -29.9]}, {"atom": "O117", "isotope": "O-17", "isotropic": -21.1, "principal_values": [-36.6, -13.8, -13.1]}], "localised_orbitals": [{"eV": -0.18, "spin": "up", "filling": 1.0, "share_on_the_near_atoms": 0.75, "largest_shares": {"Si4": 0.38, "Si11": 0.08, "Si12": 0.07}}, {"eV": 1.48, "spin": "down", "filling": 0.0, "share_on_the_near_atoms": 0.54, "largest_shares": {"Si4": 0.26, "Si12": 0.06, "Si11": 0.05}}], "included_correction_for_periodic_images_eV": 0.0}], "passivated_in_HSE06": [{"charge": "0", "net_spin_moment_mu_B": 0, "atoms": [{"atom": "Sb238", "bonds_angstrom": {"O117": 1.975, "Si11": 2.561, "Si12": 2.57}, "bond_angles_degrees": [86.7, 93.6, 101.7], "iao_charge": 0.61}], "new_bonds_angstrom": {"Si11–Sb238": 2.56, "Si12–Sb238": 2.57, "O117–Sb238": 1.98}, "largest_move_of_a_host_atom_angstrom": {"within 5 Å": 0.15, "beyond": 0.02}, "included_correction_for_periodic_images_eV": 0.0, "near_atoms_angstrom": {"Sb238": [0.0, 0.0, 0.0], "O117": [-1.26, 1.5, -0.26], "Si11": [-1.53, -1.21, 1.65], "Si12": [1.31, 1.57, 1.56], "O202": [-0.61, 1.04, -3.02], "Si1": [-2.47, 2.54, 0.03], "O181": [2.13, 1.07, -2.71], "O134": [-1.06, -2.06, -2.8], "Si20": [-0.06, -2.51, 2.94], "Si3": [-2.67, -2.77, 0.32], "Si5": [2.75, 2.78, 0.11], "Si23": [2.65, 0.18, 2.9], "Hf179": [0.07, -0.77, -3.87], "O118": [-1.45, -3.8, -0.04], "Si19": [-2.91, 0.22, 2.86], "Si18": [-0.11, 2.95, 2.82], "Hf211": [0.86, 2.51, -3.21]}}, {"charge": "−1", "net_spin_moment_mu_B": 1, "atoms": [{"atom": "Sb238", "bonds_angstrom": {"Si11": 2.547, "Si12": 2.563}, "bond_angles_degrees": [98.8], "iao_charge": 0.13}, {"atom": "Hf206", "bonds_angstrom": {"O184": 1.978, "O221": 2.009, "O194": 2.071, "O188": 2.081, "O133": 2.135, "O131": 2.269}, "iao_charge": 1.48, "iao_charge_in_the_clean_stack": 1.49}, {"atom": "O237", "bonds_angstrom": {"Hf220": 1.996, "Hf205": 2.06, "Hf135": 2.202}, "bond_angles_degrees": [95.1, 107.0, 118.8], "iao_charge": -0.77, "iao_charge_in_the_clean_stack": -0.8}], "new_bonds_angstrom": {"Si11–Sb238": 2.55, "Si12–Sb238": 2.56, "O117–Hf211": 2.09}, "broken_bonds_angstrom": {"Hf206–O237": 2.89}, "largest_move_of_a_host_atom_angstrom": {"within 5 Å": 1.5, "beyond": 0.41}, "hirshfeld_spins": {"Sb238": 0.61}, "hyperfine_couplings_MHz": [{"atom": "Sb238", "isotope": "Sb-121", "isotropic": -79.4, "principal_values": [-541.2, -529.0, 831.8]}, {"atom": "Si20", "isotope": "Si-29", "isotropic": -43.8, "principal_values": [-49.8, -41.6, -39.8]}, {"atom": "O117", "isotope": "O-17", "isotropic": -25.0, "principal_values": [-36.2, -19.5, -19.4]}, {"atom": "Si25", "isotope": "Si-29", "isotropic": -26.6, "principal_values": [-33.0, -23.7, -23.2]}], "localised_orbitals": [{"eV": -0.15, "spin": "up", "filling": 1.0, "share_on_the_near_atoms": 0.73, "largest_shares": {"Sb238": 0.43}}, {"eV": 1.21, "spin": "down", "filling": 0.0, "share_on_the_near_atoms": 0.56, "largest_shares": {"Sb238": 0.33}}], "included_correction_for_periodic_images_eV": 0.0}, {"charge": "−2", "net_spin_moment_mu_B": 0, "atoms": [{"atom": "Sb238", "bonds_angstrom": {"Si11": 2.528, "Si12": 2.554}, "bond_angles_degrees": [96.4], "iao_charge": -0.24}, {"atom": "Hf206", "bonds_angstrom": {"O184": 1.972, "O221": 2.013, "O194": 2.077, "O188": 2.086, "O133": 2.132, "O131": 2.255}, "iao_charge": 1.48, "iao_charge_in_the_clean_stack": 1.49}, {"atom": "O237", "bonds_angstrom": {"Hf220": 1.996, "Hf205": 2.058, "Hf135": 2.189}, "bond_angles_degrees": [95.6, 107.4, 119.5], "iao_charge": -0.77, "iao_charge_in_the_clean_stack": -0.8}], "new_bonds_angstrom": {"Si11–Sb238": 2.53, "Si12–Sb238": 2.55, "O117–Hf211": 2.06}, "broken_bonds_angstrom": {"Hf206–O237": 2.91}, "largest_move_of_a_host_atom_angstrom": {"within 5 Å": 1.59, "beyond": 0.4}, "localised_orbitals": [{"eV": 0.88, "spin": "both", "filling": 1.0, "share_on_the_near_atoms": 0.75, "largest_shares": {"Sb238": 0.46}}], "included_correction_for_periodic_images_eV": 0.12}], "charges_tried_and_not_held_with_the_passivant": {"r²SCAN": {"+2": "a hole lay in the stack's own filled states, wholly or in part", "+1": "a hole lay in the stack's own filled states, wholly or in part"}}, "run_times": ["r²SCAN relaxation in our DFT code, 7 runs (236 to 237 atoms): 120 to 297 s each on 16 vCPUs (AMD EPYC).", "search of the defect's forms with the learned potential PET-MAD, 3 runs (236 atoms): 156 to 385 s each on 16 vCPUs (AMD EPYC, Intel Xeon).", "r²SCAN single point with a search for lower states in our DFT code, 4 runs (236 to 237 atoms): 227 to 623 s each on 16 vCPUs (AMD EPYC).", "r²SCAN rough single points on the proposed forms in our DFT code, 5 runs (236 atoms): 83 to 193 s each on 16 vCPUs (AMD EPYC, AMD EPYC 9755, Intel Xeon, Intel Xeon 6975P-C).", "HSE06 relaxation in our DFT code (237 atoms): 712 s on 16 vCPUs (AMD EPYC).", "HSE06 single point with a search for lower states in our DFT code, 4 runs (236 to 237 atoms): 1,135 to 1,194 s each on 32 vCPUs (AMD EPYC).", "HSE06 relaxation in our DFT code, 3 runs (236 atoms): 22 to 42 s each on one H200.", "HISS single point with a search for lower states in our DFT code, 2 runs (236 atoms): 89 to 90 s each on one H200.", "HISS single point with a search for lower states in our DFT code (237 atoms): 1,365 s on 32 vCPUs (AMD EPYC).", "HISS single point with a search for lower states in our DFT code, 4 runs (236 atoms): 80 to 96 s each on one H100.", "TASK single point with a search for lower states in our DFT code, 4 runs (236 to 237 atoms): 240 to 527 s each on 16 vCPUs (AMD EPYC).", "r²SCAN relaxation in our DFT code, 17 runs (236 to 237 atoms): 14 to 28 s each on one H100.", "r²SCAN single point with a search for lower states in our DFT code, 3 runs (236 atoms): 16 to 38 s each on one H100.", "HSE06 relaxation in our DFT code, 3 runs (236 atoms): 20 to 40 s each on one H100.", "HSE06 single point with a search for lower states in our DFT code, 3 runs (236 atoms): 56 to 63 s each on one H100.", "TASK single point with a search for lower states in our DFT code, 3 runs (236 atoms): 16 to 29 s each on one H100.", "relaxations with a learned potential, and not DFT, 6 runs (236 atoms): 6 to 19 s each on one shared H100."]}